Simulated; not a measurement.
{"formula": "VGe2", "space_group": "P6_222", "property": "core-level shift in X-ray photoemission", "of": {"line": "Ge 3d", "reference": "germanium, in space group 227"}, "method": {"name": "r²SCAN without spin–orbit coupling, with a core electron lifted to the Fermi level on one atom in a supercell of 54 atoms, and the valence electrons relaxed (ΔSCF). Our own script subtracts the reference crystal's result", "program": "VASP 6.6.1, with our DFT code and pydefect 0.10.1 for a charged supercell's images", "known_error": "Our only tests on magnets were ten lines of Fe, Co, Ni, NiO, Co₃Sn₂S₂, CuBi₂O₄ and VN (to which r²SCAN gives moments), of which divalent Cu's lay 1.5 eV below the measured one, and the others from 0.7 below to 0.4 above, while in ionic oxides without moments most lines were about 1 eV too high."}, "notes": ["The reference is counted from its valence band's top, so the shift is higher than it would be from its Fermi level, by up to its gap. The reference's hole is corrected for its periodic images, and that is subtracted with it.", "A positive shift is a higher binding energy than the reference's. The initial-state part is from the level's depth in the ground state, and the screening part is positive where the hole is screened less well than in the reference. Satellites, vibrations and surfaces are left out.", "The level's depth is from the crystal's own cell, and the screening part from two runs of the supercell with the same settings, with the hole and without. There the hole's atom is a species of its own, and the others may have softer PAW files.", "The reference was calculated at its measured structure."], "caution": "The crystal's structure or ground state is in some doubt; see the notes after the results.", "structure": {"cell": {"a": 4.775, "c": 6.582}, "sites": [["V", "3c", 0.5, 0, 0], ["Ge", "6i", 0.1662, 0.3324, 0]], "relaxed_in": "r²SCAN", "starting_structure": "a calculated one from the Materials Project"}, "values": {"binding_energy_from_the_fermi_level_eV": 28.94, "binding_energy_shift_eV": -0.42, "initial_state_part_eV": -0.06, "screening_part_eV": -0.36, "counted_from": "the Fermi level", "reference_counted_from": "the valence band's top"}, "ground_state": {"method": "r²SCAN", "program": "our DFT code", "energy_above_hull_meV_per_atom": 95, "magnetic_order": "ferromagnetic"}, "notes_on_the_results": {"notes": ["The spins were started in the crystal's ferromagnetic order. The reference, germanium, is calculated with no moments allowed, so any shift includes what the moments themselves do.", "The remaining notes are on the crystal's structure and ground state.", "Learned potentials relaxed some other structures of this formula and put them higher, and DFT didn't calculate them, so one may still be lower.", "DFT often gives a metal weak moments that the real one lacks, so this one's may not be real."]}, "run_times": {"this_property": ["Our DFT code, r²SCAN DFPT permittivity and Born charges with their ground state (2 atoms, 9×9×9 k-mesh, 9×9×9 k-mesh for the density and further k-points of its own for the field's response): 6 s on 4 vCPUs (AMD EPYC).", "pydefect, image-charge correction: 3 s on 4 vCPUs (AMD EPYC).", "Its runs, timed or not, include those on its reference."]}}